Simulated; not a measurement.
{"subject": "Diffusion of one Al adatom at an A step (with a square microfacet), with Ni in every second site of its edge, of Al(111)", "series": ["Al adatoms at an A step (with a square microfacet) of Al(111), with a solute in its edge, in which the solute changes"], "substrate": "The cell has Al₇₈Ni₂ and one adatom, in 11.28 × 11.63 Å at 90°, and is 24.7 Å high. It was cut from the fcc crystal (a = 3.990 Å in r²SCAN+rVV10), with close-packed rows along x, and its lowest 40 atoms are held. The slab is the vicinal (3 2 2) face, whose straight steps have no kinks and lie only four or five rows apart. The added element's arrangement is a chosen model, and wasn't compared with others, such as mixed, clustered or misfitted ones. The clean slab was relaxed in each semilocal method, also from one random shake, which found nothing lower by over 0.02 eV. No other reconstruction was tried, whatever the real face does.", "method": {"r²SCAN+rVV10": "Plane-wave PAW in the DFT code, with a cutoff of 510 eV (the middle of a smooth one), 3 × 3 k-points centred on Γ, Gaussian smearing of 0.15 eV extrapolated to zero, and a dipole correction. Sites and saddles were run without spin, unless a test of each found a lower magnetic state. Each site and saddle is converged to 0.03 eV/Å on DFT's own forces, and each saddle's DFT curvature along its path is negative or nearly zero, unless a doubt says otherwise. Forces had an SCF tolerance of 1e-6 eV an atom, which is looser than the default. Each energy had the default, and the program's search for lower electronic states.", "PBEsol": "Converged in the same way at its own lattice constant (+0.6%), with a cutoff of 420 eV. Its points began at r²SCAN+rVV10's, and it had no search of its own for other sites or paths.", "RPBE": "Converged in the same way at its own lattice constant (+1.9%), with a cutoff of 420 eV. Its points began at r²SCAN+rVV10's, and it had no search of its own for other sites or paths.", "search": "The learned potential PET-OMat-S v1.0.0, corrected to this case's 33 r²SCAN+rVV10 points, proposed the structures. From 24 unlike places it found 5 sites and traced 0 paths between sites. Exchange with the surface's atoms isn't covered. Every energy here is DFT's, but which sites a saddle joins, and the stability of each point in other directions, rest on that corrected potential.", "left_out": "The energies have no zero-point or thermal part, and no spin–orbit coupling. The cell is neutral, and the surface has no defects but those named."}, "known_errors": ["Against 5 measured barriers along steps, r²SCAN+rVV10's median error is 35% (0.27 eV), and against 10 measured Ehrlich–Schwoebel barriers it is 0.15 eV (120% of their mean size), with 0.68 eV the worst. PBEsol's are 39% and 136%, and RPBE's 30% and 98%. Always guessing the median measured value would err by 18% and 0.05 eV (44%), so both miss our marks. It was noticed afterwards that one measured descent probably counts from a trap at the step's brink. Counted so, r²SCAN+rVV10's median error falls to 0.10 eV (85%), which still misses. Real steps have kinks, at which descent can be easier. On flat faces, mostly of metals, r²SCAN+rVV10's barriers have a median error of 26% against 87 measurements, which misses our mark of 20%.", "Against 26 measured adsorption energies of metal atoms, nearly all on metals, r²SCAN+rVV10's median error is 26% (0.53 eV; always guessing the measured median gives 15%), and it binds too strongly in 21. That misses our mark of 10%.", "A harder search from other starts, begun on another potential, was made for 7 random cases of this sort (1 slower one had not ended, and may do worse). It changed none of 27 barriers by over 0.03 eV, and 1 more had a value in only one of the searches. Rearranged structures are only met by chance, and it met one over 0.1 eV below the usual search's lowest in none of those cases.", "In 4 random cases at steps, one more layer with a finer k-mesh and more vacuum changed barriers by a mean of 0.02 eV (4% of their mean size) and at most 0.05 eV, and adsorption energies by a mean of 0.01 eV (1% or less of their mean size) and at most 0.01 eV. It changed one case's Ehrlich–Schwoebel barriers by more, from +0.09 to -0.06 eV by a hop, and from -0.07 to -0.16 by exchange. Wider terraces weren't tried. "], "meanings": "An adsorption energy is from the clean slab and the free atom, and is negative where the atom binds. The terrace's hop runs along the step, between the first and second rows behind the edge's own. A barrier for descending counts from the lowest site at the brink, or from the terrace's if the brink has none. An Ehrlich–Schwoebel barrier is the descent's saddle less that of the terrace's hop. In an exchange the adatom takes the place of an atom of the edge, and pushes it out to the step's foot. Exchange on the terrace and along the foot isn't covered, though on some (100) faces it is the terrace's easier move.", "energies_eV": {"adsorption energy in the rearranged structure": {"r²SCAN+rVV10": -4.008, "PBEsol": -4.083, "RPBE": -3.346}}, "not_found": ["r²SCAN+rVV10 has no barrier for hopping on the terrace, as its search found no stable site or no path for that.", "r²SCAN+rVV10 has no barrier for hopping along the step's foot, as its search found no stable site or no path for that.", "r²SCAN+rVV10 has no barrier for descending by a hop, as its search found no stable site or no path for that."], "agreement_between_methods": ["They agree on the sign of each energy that more than one of them gives."], "sites_and_saddles_in_r²SCAN+rVV10": {"rearranged structure": {"nearest_neighbours_A": "1 Ni at 2.29, 1 Al at 2.53", "distance_beyond_the_edge's_row_A": 0.74, "height_over_the_edge's_row_A": 0.28, "most_displaced_atom_of_the_slab": "Al, by 1.50 Å, with its neighbours 1 Ni at 2.29, 1 Al at 2.53 Å", "adatom's_Hirshfeld_moment_muB": 0.0, "change_in_the_work_function_eV": -0.06, "atoms_around_the_adatom_A": "Al 0.00 0.00 0.00; Ni -1.84 1.06 -0.84; Al 2.53 -0.01 0.00; Al -1.61 -1.31 -1.83; Al 1.26 -1.44 -2.11; Al -0.17 0.97 -2.69; Al -0.17 2.90 -0.74; Al 2.70 0.97 -2.69; Al 2.70 2.90 -0.74; Al -0.15 -3.81 -1.67"}}, "clean_surface": {"work_function_eV": {"r²SCAN+rVV10": 4.22, "PBEsol": 4.18, "RPBE": 4.05}}, "free_atom": {"moment_muB": {"r²SCAN+rVV10": 1.0, "PBEsol": 1.0, "RPBE": 1.0}}, "run_times": ["r²SCAN+rVV10 relaxation of a bulk metal in the DFT code (1 atoms): 7 s on 8 vCPUs (AMD EPYC).", "r²SCAN+rVV10 relaxation of a clean slab (80 atoms): 287 s on 16 vCPUs (AMD EPYC).", "search for sites and paths on the learned potential PET-OMat-S v1.0.0 (81 atoms): 130 s on 8 vCPUs (Intel Xeon).", "r²SCAN+rVV10 single points that steer the search in the DFT code, 4 runs (81 atoms): 49 to 251 s each on 16 vCPUs (AMD EPYC 9755, Intel Xeon, Intel Xeon Platinum 8259CL, Intel Xeon Platinum 8488C).", "search for sites and paths on the learned potential PET-OMat-S v1.0.0, corrected to the DFT points so far, 3 runs (81 atoms): 126 to 571 s each on 8 vCPUs (AMD EPYC, Intel Xeon).", "r²SCAN+rVV10 points that settle a minimum, and its search for lower states, in the DFT code, 2 runs (81 atoms): 367 to 449 s each on 16 vCPUs (AMD EPYC).", "r²SCAN+rVV10 points that settle a saddle, and its search for lower states, in the DFT code, 3 runs (81 atoms): 262 to 393 s each on 16 vCPUs (AMD EPYC, Intel Xeon).", "r²SCAN+rVV10 single point of a clean slab, with the search for lower states, in the DFT code (80 atoms): 230 s on 16 vCPUs (AMD EPYC).", "r²SCAN+rVV10 states of a free atom in the DFT code (1 atoms): 249 s on 8 vCPUs (AMD EPYC).", "PBEsol relaxation of a bulk metal in the DFT code (1 atoms): 5 s on 8 vCPUs (AMD EPYC).", "PBEsol relaxation of a clean slab, 2 runs (80 atoms): 28 to 144 s each on 16 vCPUs (Intel Xeon, Intel Xeon 6975P-C).", "PBEsol single point of a clean slab, with the search for lower states, in the DFT code (80 atoms): 198 s on 16 vCPUs (Intel Xeon).", "PBEsol states of a free atom in the DFT code (1 atoms): 65 s on 8 vCPUs (AMD EPYC).", "PBEsol points that settle a minimum, and its search for lower states, in the DFT code (81 atoms): 187 s on 16 vCPUs (Intel Xeon).", "RPBE relaxation of a bulk metal in the DFT code (1 atoms): 6 s on 8 vCPUs (AMD EPYC).", "RPBE relaxation of a clean slab, 2 runs (80 atoms): 40 to 162 s each on 16 vCPUs (Intel Xeon, Intel Xeon 6975P-C).", "RPBE single point of a clean slab, with the search for lower states, in the DFT code (80 atoms): 166 s on 16 vCPUs (AMD EPYC).", "RPBE states of a free atom in the DFT code (1 atoms): 41 s on 8 vCPUs (AMD EPYC).", "RPBE points that settle a minimum, and its search for lower states, in the DFT code (81 atoms): 145 s on 16 vCPUs (Intel Xeon)."]}